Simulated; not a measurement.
{"formula": "Yb(O2)F2", "space_group": "C2/m", "property": "magnetic ground state among collinear orders", "method": {"name": "r²SCAN+rVV10", "program": "dft", "known_error": "On compounds of Ce, Yb and the actinides in our tests, it told rightly whether a magnet has a net moment or is an antiferromagnet in 29 of 41, and gave moments to 30 of 43 that have no magnetic order. Its competing phases and elements may have used any of our builds. Put on one zero, their energies agreed within 0.13 meV per atom in nine of ten, but about one magnetic run in fifty ended in another state."}, "notes": ["The moments are spins alone, and a site's is that within a sphere whose radius is about 0.4 of its atom's shortest bond.", "The values with spin–orbit coupling rest on a further run, with no atom moved and the spins started along c. All the others leave it out.", "r²SCAN binds trivalent Yb too weakly, by about 0.6 eV for each Yb atom beyond its usual error, and divalent YbCl₂ by 0.4, in our tests against measurement. It also puts Yb's filled 4f levels too high, which narrows the gap of a compound of divalent Yb or closes it.", "Beside the open 4f shell of trivalent Ce, Eu or Yb, the gap in r²SCAN+rVV10 usually opens at the 4f levels, and was 4 to 8 times too narrow in our tests on five oxides."], "caution": "Some of these results are doubtful; see the notes after them.", "structure": {"cell": {"a": 6.53, "b": 3.879, "c": 7.106, "beta": 136.81}, "sites": [["Yb", "2a", 0, 0, 0], ["O", "4i", 0.3828, 0, 0.476], ["F", "4i", 0.2393, 0, 0.8804]], "relaxed_in": "r²SCAN+rVV10", "starting_structure": "a calculated one from the Alexandria database"}, "values": {"magnetic_order": "antiferromagnetic", "kind_of_order_is_decided_in_this_method": false, "net_moment_μB_per_formula_unit": 0.0, "site_moments_μB": {"Yb": [0.78, -0.78], "O": [0.37, -0.37]}, "with_spin_orbit": {"sizes_of_spin_moments_μB": {"Yb": 0.72, "O": 0.36}}, "without_it_on_the_same_k_points": {"sizes_of_spin_moments_μB": {"Yb": 0.78, "O": 0.37}}, "list_of_orders": [{"order": "the ground state's order (spins opposed in all of the Yb–Yb pairs at 3.80 Å, none at 3.88 Å and none at 5.05 Å)", "energy_meV_per_magnetic_atom": -15.5}, {"order": "spins opposed in half of the Yb–Yb pairs at 3.80 Å, none at 3.88 Å and none at 5.05 Å", "energy_meV_per_magnetic_atom": -8.6}, {"order": "spins opposed in half of the Yb–Yb pairs at 3.80 Å, all at 3.88 Å and none at 5.05 Å, with other directions of the spins on O (a net 0.0 μB per formula unit)", "energy_meV_per_magnetic_atom": -8.3}, {"order": "parallel spins (a net 2.0 μB per formula unit)", "energy_meV_per_magnetic_atom": 0}, {"order": "spins opposed in all of the Yb–Yb pairs at 3.80 Å, none at 3.88 Å and all at 5.05 Å", "energy_meV_per_magnetic_atom": 24}]}, "ground_state": {"method": "r²SCAN+rVV10", "program": "dft", "energy_above_hull_meV_per_atom": 175}, "notes_on_the_results": {"notes": ["By their coarse meshes of k-points, the list's energies can be several meV off.", "The crystal's relaxation moved far from the starting structure.", "The crystal's strongest bonds, judged by their lengths, formed layers before its relaxation, and now form a three-dimensional network.", "The magnetic order is undecided, since the states that were compared may fill their orbitals differently. The values are for the one that ends lowest. Spins are opposed in all of the Yb–Yb pairs at 3.80 Å and in none at 3.88 Å. The spins form alternating (1 0 −1) layers, 3.1 Å apart. The pairs that O bridges at over 140° are Yb–O–Yb at 5.05 Å (154°), all parallel.", "This is the lowest state found from 33 collinear starts. The list's distances and energies, per Yb, are from rougher runs with fewer k-points, on one structure close to the final one. With the two compared states relaxed and with the full k-points, this state lies 14.4 meV per Yb below parallel spins. In the list, each spin on O was started as it lies to its nearest metal spin in this state, unless it has other directions. The list leaves out further states, from +30 up.", "The states in the list of orders may have different fillings of the f orbitals, and much of their differences in energy may not be a coupling of the spins.", "In our runs on such 4f spins, the parallel order and the best opposed one mostly lie within a few meV, so a difference this large probably comes from another filling of the 4f orbitals. So the order is in doubt."]}}